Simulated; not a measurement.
{"formula": "CsK2TaTe4", "space_group": "I-42m", "property": "effective masses", "method": {"name": "r²SCAN+rVV10 without spin–orbit coupling or phonons, as the bare bands' conductivity masses, averaged over each edge's carriers at 300 K", "program": "The DFT code and BoltzTraP2 26.3.1", "known_error": "In our tests against HSE06 with spin–orbit coupling, r²SCAN's mean masses were 8% off for the electrons of 12 semiconductors and 13% off for the holes of nine, which were mostly too light."}, "notes": ["A carrier's mass is the harmonic mean over directions.", "The distance to the next band is the least at one k-point, among the states within 0.1 eV of the edge.", "Spin–orbit coupling on its heavy atoms can change the masses markedly.", "Coordinates of k are in the reciprocal axes of the conventional cell.", "The remaining notes are on the crystal's structure and ground state.", "The gap in r²SCAN+rVV10 is typically 20 to 30% too narrow, by our tests.", "With spin–orbit coupling a gap in r²SCAN+rVV10 is usually too narrow, so it needn't be nearer the real one than the gap without."], "structure": {"cell": {"a": 8.464, "c": 9.121}, "sites": [["Cs", "2a", 0, 0, 0], ["K", "4c", 0, 0.5, 0], ["Ta", "2b", 0, 0, 0.5], ["Te", "8i", 0.1794, 0.1794, 0.3347]], "relaxed_in": "r²SCAN+rVV10", "starting_structure": "a calculated one from the Open Quantum Materials Database"}, "values": {"electron_mass_mₑ": 0.85, "electron_masses_by_direction_mₑ": {"in the ab plane": 1.1, "along c": 0.61}, "electron_density_of_states_mass_mₑ": 0.85, "effective_density_of_conduction_states_at_300_K_per_cm3": 2e+19, "conduction_bottom_at": "zone-boundary point k = (0, 0, 1)", "distance_to_the_next_conduction_band_eV": 0.03, "hole_mass_mₑ": 0.86, "hole_masses_by_direction_mₑ": {"in the ab plane": 0.9, "along c": 0.78}, "hole_density_of_states_mass_mₑ": 0.78, "effective_density_of_valence_states_at_300_K_per_cm3": 1.7e+19, "valence_top_at": "zone-boundary point k = (0, 0, 1)", "distance_to_the_next_valence_band_eV": 0.14}, "ground_state": {"method": "r²SCAN+rVV10", "program": "dft", "energy_above_hull_meV_per_atom": 35, "magnetic_order": "none"}, "run_times": {"this_property": ["r²SCAN+rVV10 single point with band energies (8 atoms, 3×3×3 k-mesh, bands at 27 k-points): 13 s on 4 vCPUs (AMD EPYC).", "r²SCAN+rVV10 single point with band energies, 4 runs (8 atoms, 3×3×3 k-mesh): from 9 s (bands at 85 k-points) to 20 s (bands at 320 k-points) on 16 vCPUs (AMD EPYC), summing to 54 s.", "BoltzTraP2, band interpolation and Boltzmann transport (8 atoms, 5 bands, 180 irreducible k-points): 3 s on 4 vCPUs (AMD EPYC).", "Together these used 15 vCPU-minutes."]}}